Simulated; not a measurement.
{"formula": "Mn5Fe", "space_group": "C2/m", "property": "electric field gradients and quadrupole couplings", "method": {"name": "r²SCAN", "program": "dft", "known_error": "In our tests on 74 crystals, none a known magnet or with a U, 83 quadrupole couplings lay typically 10% from the measured ones, but small ones can be far off, and in four salts with nearly degenerate d orbitals Fe's Mössbauer splittings were mostly 1.6 to 3 times too large."}, "notes": ["The gradients are for atoms at rest. Vzz is the tensor's principal value of largest size. A coupling is the size of eQVzz/h, for the isotope's tabulated quadrupole moment Q (Stone, IAEA, INDC(NDS)-0833, 2021). A site's number counts its element's sites in the structure's order.", "The gradients are those of the magnetic state, whose order, uneven filling of the orbitals or slight distortion can give a site a gradient or an asymmetry that the structure's symmetry forbids. Where it makes a site's atoms differ, the largest is given. An NQR line leaves out the hyperfine field of that order, which would split it.", "The remaining notes are on the crystal's structure and ground state.", "r²SCAN puts the magnetic metals Cr, Fe and Co too low in energy beside many of their compounds, so one that has been made can seem unstable, most of all where that element is among its competing phases.", "r²SCAN can give a metal moments that are too large, or that the real one lacks, and can choose the wrong order.", "r²SCAN's large moments on Mn made several metals' volumes over 5% too large in our tests."], "caution": "Some of these results are doubtful; see the notes after them.", "structure": {"cell": {"a": 9.152, "b": 3.191, "c": 5.805, "beta": 108.25}, "sites": [["Mn", "2a", 0, 0, 0], ["Mn", "4i", 0.3353, 0, 0.659], ["Mn", "4i", 0.338, 0, 0.178], ["Fe", "2c", 0, 0, 0.5]], "relaxed_in": "r²SCAN", "starting_structure": "a calculated one from the Alexandria database"}, "values": {"sites": {"Mn1": {"Vzz_1e21_V_per_m2": -1.43, "asymmetry": 0.41, "Vzz_axis": "along c (towards a neighbouring Fe)", "isotope": "55Mn", "quadrupole_coupling_size_MHz": 11.4, "highest_NQR_line_MHz": 3.32}, "Mn2": {"Vzz_1e21_V_per_m2": -2.01, "asymmetry": 0.7, "Vzz_axis": "at 40° to its shortest bond (to Fe)", "isotope": "55Mn", "quadrupole_coupling_size_MHz": 16.0, "highest_NQR_line_MHz": 4.45}, "Mn3": {"Vzz_1e21_V_per_m2": 2.59, "asymmetry": 0.61, "Vzz_axis": "at 89° to its shortest bond (to Fe)", "isotope": "55Mn", "quadrupole_coupling_size_MHz": 20.6, "highest_NQR_line_MHz": 5.82}, "Fe": {"Vzz_1e21_V_per_m2": -1.55, "asymmetry": 0.65}}}, "ground_state": {"method": "r²SCAN", "program": "dft", "energy_above_hull_meV_per_atom": 24, "magnetic_order": "antiferromagnetic"}, "notes_on_the_results": {"notes": ["By Löwdin's projections, Mn1's d orbitals hold 5.55 electrons, and dxy + dx²−y² − (dxz + dyz)/2 − dz² is +0.08, with z along the axis of Vzz; Mn2's d orbitals hold 5.66 electrons, and dxy + dx²−y² − (dxz + dyz)/2 − dz² is −0.03, with z along the axis of Vzz; Mn3's d orbitals hold 5.67 electrons, and dxy + dx²−y² − (dxz + dyz)/2 − dz² is +0.08, with z along the axis of Vzz. These counts move charge from anions to cations, so they compare only between sites with like neighbours, and to about 0.03 electron. A positive imbalance makes Vzz more positive, but uneven p orbitals, which aren't counted, often outweigh it.", "At Fe, a coarser mesh of k-points may change the gradient by up to a quarter, or by 0.04 × 10²¹ V/m² where it is small.", "The remaining notes are on the crystal's structure and ground state.", "The crystal's relaxation moved far from the starting structure.", "The crystal's relaxation began in space group Cm with 6 atoms in the primitive cell, and ended within 0.03 Å of the higher symmetry of space group C2/m."]}, "run_times": {"this_property": ["r²SCAN single point with electric field gradients, 2 runs (12 atoms, spin-polarised): 31 s (540 k-points) and 71 s (1,152 k-points) on 16 vCPUs (AMD EPYC).", "r²SCAN single point (12 atoms, 540 k-points, spin-polarised): 45 s on 16 vCPUs (AMD EPYC).", "Together these used 39 vCPU-minutes."]}}